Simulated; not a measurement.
{"title": "Ga(CH₃)₃(g) → Ga(CH₃)₂* + CH₃*, at two bonded surface atoms (bare Ga and bare N) on Al₀.₂₅Ga₀.₇₅N(10-10)", "sort": "dissociative adsorption", "process": "epitaxy on Al₀.₂₅Ga₀.₇₅N from the vapour, or its doping, pretreatment or contamination", "equation": "Ga(CH₃)₃(g) → Ga(CH₃)₂* + CH₃*", "surface": "Al₀.₂₅Ga₀.₇₅N(10-10): the unreconstructed m-plane. It is clean. The site is two bonded surface atoms (Ga and N), which are bare. In the equation, * marks a group on the surface.", "molecules": ["trimethylgallium"], "series": [{"series": "dissociative adsorption, as the crystal changes (reaction: Ga(CH₃)₃(g) → Ga(CH₃)₂* + CH₃*; face: (10-10); cover of the other sites: none; site: two bonded surface atoms)", "what_changes": "the crystal", "here": "Al₀.₂₅Ga₀.₇₅N, at two bonded surface atoms (bare Ga and bare N)"}, {"series": "dissociative adsorption, as the reaction changes (crystal: Al₀.₂₅Ga₀.₇₅N; face: (10-10); cover of the other sites: none; at two bonded surface atoms (bare Ga and bare N))", "what_changes": "the reaction", "here": "Ga(CH₃)₃(g) → Ga(CH₃)₂* + CH₃*"}], "method": {"slab": "The slab has 6 atomic layers, and was built at the weighted mean of the r²SCAN+rVV10 lattice constants of GaN and AlN. Its atoms are in one fixed random arrangement, apart from the site's, and other arrangements would give other values. Its lowest two layers are held, as is the underside's ending of H. The top's reconstruction and cover were chosen, and weren't tested against others. For this record DFT relaxed all but the 48 held atoms of the slab's 112 (Al₁₁Ga₃₇N₄₈H₁₆), in a periodic cell of 12.63 by 10.25 Å at 90° (1.29 nm²) that is 25 Å high.", "dft": "Plane-wave PAW DFT in our DFT code, with a cutoff of 510 eV (around which the plane waves fade out), a 2×2 mesh of k-points shifted from Γ by 0.5 and 0.5 of a step, Gaussian smearing of 0.02 eV and a dipole correction. Each gas is one molecule in a box, at the same cutoff. Structures were converged on r²SCAN+rVV10's own forces, to 0.03 eV/Å unless a doubt says otherwise, by our optimiser, in which a learned potential only chooses the next point. Each energy is then a single point with a search for lower electronic states, magnetic ones included. The values in HSE06-D3(BJ), rev-vdW-DF2, RPBE and ωB97M-V are such single points on r²SCAN+rVV10's structures, and not those methods' own minima or saddles. RPBE has no dispersion term, so can put a state that dispersion binds, as it does a large adsorbed molecule, far too high.", "search": "Paths were searched with the potential PET-MAD (PET-MAD-S 1.6, learned from r²SCAN without spin), with D3(BJ) added. From 2 choices of reacting atoms it relaxed 80 poses with the bonds half made, tried to climb from 16 of them to saddles, and drove the bonds from 10 other starts, and found 7 paths, repeats included. The choices were of these sorts: Ga(CH₃)₂ goes to the Ga atom and CH₃ to the N atom; Ga(CH₃)₂ goes to the N atom and CH₃ to the Ga atom. One of the lowest paths was then tried in DFT. A lower path, or another reaction altogether, may exist. Any barrier between the gas and the path's start wasn't searched for in DFT.", "zero_point_terms": "They are harmonic, from the vibrations of 19 atoms at and around the reacting bonds, with all the others held. Each is for r²SCAN+rVV10's own states, and needn't suit a method whose value is between others."}, "known_errors": ["This sort of step missed our check against measurements. Against 3 measured activation energies of hydrides' and HCl's sticking on Si(001) and Ge(001), with zero-point terms added and the lowest of our mechanisms for each, r²SCAN+rVV10 was off by 0.33 eV on average (98% of their mean size), and too low in each. On the same structures the error was 0.26 eV (77%) in HSE06-D3(BJ), 0.21 eV (62%) in rev-vdW-DF2, 0.19 eV (57%) in RPBE. An apparent activation energy of sticking is only a rough measure of the saddle's energy from the gas.", "In 94 random steps of this kind, a second search with two to four times the tries found a path more than 0.1 eV lower, or one with no barrier, in 6, where barriers averaged 1.0 eV. Six slower ones hadn't ended, and neither search can find a mechanism that wasn't among its routes.", "On our structures, mostly of non-metals, VASP's single points repeated 133 of r²SCAN+rVV10's barriers to 0.008 eV on average (1% of their mean size), and 159 reaction energies to 0.012 eV (1%). A finer k-mesh moved such values by under 0.01 eV on average (under 1%), and by 0.17 eV at most.", "Energies are electronic ones, extrapolated to no smearing, with no zero-point, thermal or entropy terms and no spin–orbit coupling. They hold for this slab and coverage, and the slab's size wasn't varied for this case."], "reacting_bonds": {"site_and_mechanism": "Ga(CH₃)₂ goes to the N atom and CH₃ to the Ga atom", "bonds_to_form": ["Ga113–N6", "C114–Ga2"], "bonds_to_break": ["Ga113–C114"]}, "outcome": "No barrier was found along this path. DFT followed it downhill to the reacted state. It starts 0.51 eV below the reactants apart, with the gas's nearest atom 3.2 Å from one of the surface's. The gas can also stay whole, as the adsorbed complex, and the barrier from that is unknown.", "values": [{"quantity": "barrier from the path's start to its end", "definition": "No saddle was found, in r²SCAN+rVV10. The other methods didn't test that.", "eV": {"r²SCAN+rVV10": 0.0}}, {"quantity": "adsorption energy", "definition": "The energy of the adsorbed complex less that of the reactants apart. It's negative where the gas binds, before it reacts. Only places near the reacting sites were searched.", "eV": {"r²SCAN+rVV10": -1.78, "HSE06-D3(BJ)": -1.93, "rev-vdW-DF2": -1.47, "RPBE": -0.28, "ωB97M-V": -1.84}, "agreement": "The slab's 4 methods with dispersion agree on the sign, and span 0.46 eV, or 26% of r²SCAN+rVV10's value. RPBE, without dispersion, has the same sign as r²SCAN+rVV10.", "zero_point_term_to_add_eV": {"r²SCAN+rVV10": 0.06}}, {"quantity": "reaction energy", "definition": "The energy of the path's end less that of the reactants apart. It's negative where the step releases energy. The product is the minimum in which this path ends, and may not be the lowest.", "eV": {"r²SCAN+rVV10": -2.61, "HSE06-D3(BJ)": -2.75, "rev-vdW-DF2": -2.32, "RPBE": -1.21, "ωB97M-V": -2.69}, "agreement": "The slab's 4 methods with dispersion agree on the sign, and span 0.43 eV, or 16% of r²SCAN+rVV10's value. RPBE, without dispersion, has the same sign as r²SCAN+rVV10.", "zero_point_term_to_add_eV": {"r²SCAN+rVV10": 0.07}}], "states": {"about": "All of these are r²SCAN+rVV10's, unless a key names another method. An atom's number is its place in the cell, and a bonded neighbour is any atom within about 1.3 times the sum of the covalent radii, which at a saddle can be a mere contact. Energies count from the surface before the step, with any arriving gas far away. A slab's gap and edges are those of the whole thin slab at its k-points, surface states and underside included, so they aren't the material's own. Those points omit Γ, so they can overstate even the slab's gap, and serve only to compare states. Where a molecule has no bound empty level, its LUMO is a state of its box. The dipole is the whole cell's, and is positive where its positive end is on top.", "in_order": [{"state": "the surface before the step", "is": "a minimum", "bonded_neighbours_Å": {"Ga2": "N6 1.80, N23 1.90, N22 1.90", "N6": "Ga2 1.80, Ga26 1.88, Al27 1.83"}, "bader_charges_e": {"Ga2": 1.55, "N6": -1.82}, "gap_eV": {"r²SCAN+rVV10": 2.8, "HSE06-D3(BJ)": 3.61}, "band_edges_from_the_vacuum_eV": {"r²SCAN+rVV10": {"highest_filled": -5.89, "lowest_empty": -3.09}, "HSE06-D3(BJ)": {"highest_filled": -6.3, "lowest_empty": -2.68}}, "dipole_e_Å": 0.32}, {"state": "the arriving gas", "is": "a molecule of GaC₃H₉", "lengths_Å": {"Ga113–C114": 1.96}, "bonded_neighbours_Å": {"Ga113": "C118 1.96, C114 1.96, C122 1.96", "C114": "H116 1.09, H117 1.09, H115 1.09, Ga113 1.96"}, "bader_charges_e": {"Ga113": 1.31, "C114": -0.41}, "homo_lumo_gap_eV": {"r²SCAN+rVV10": 5.45, "HSE06-D3(BJ)": 6.18}}, {"state": "the adsorbed complex", "is": "a minimum off the path, the lowest that was found with the gas whole, which may lie at another site", "energy_eV": -1.78, "lengths_Å": {"Ga113–C114": 2.02, "Ga113–N6": 2.1, "C118–Al11": 2.53}, "bonded_neighbours_Å": {"N6": "Ga2 1.86, Ga26 1.95, Ga113 2.10, Al27 1.88", "Al11": "N15 1.78, N31 1.87, N32 1.89, C118 2.53", "Ga113": "C122 1.97, C114 2.02, C118 2.08, N6 2.10", "C114": "H117 1.09, H115 1.10, H116 1.10, Ga113 2.02", "C118": "H119 1.09, H121 1.10, H120 1.10, Ga113 2.08, Al11 2.53"}, "bader_charges_e": {"N6": -1.82, "Al11": 2.46, "Ga113": 1.38, "C114": -0.45, "C118": -0.49, "sum over the atoms from the gas": -0.13}, "gap_eV": {"r²SCAN+rVV10": 2.65, "HSE06-D3(BJ)": 3.5}, "dipole_e_Å": 0.36, "other_bonds_since_the_reactants": "Al11–C118 formed"}, {"state": "the path's start", "is": "no minimum, but the point from which DFT's free relaxation began, as the potential's search placed it", "energy_eV": -0.51, "lengths_Å": {"Ga113–N6": 3.54, "C114–Ga2": 3.54, "Ga113–C114": 1.97}}, {"state": "the path's end", "is": "a minimum", "energy_eV": -2.61, "lengths_Å": {"Ga113–N6": 1.91, "C114–Ga2": 1.97, "Ga113–C114": 3.18}, "bonded_neighbours_Å": {"Ga2": "N23 1.97, N22 1.98, N6 1.99, C114 1.97", "N6": "Al27 1.87, Ga113 1.91, Ga26 1.93, Ga2 1.99", "Ga113": "N6 1.91, C122 1.95, C118 1.97", "C114": "H115 1.09, H117 1.09, H116 1.10, Ga2 1.97"}, "bader_charges_e": {"Ga2": 1.56, "N6": -1.87, "Ga113": 1.38, "C114": -0.42, "sum over the atoms from the gas": 0.13}, "gap_eV": {"r²SCAN+rVV10": 2.81, "HSE06-D3(BJ)": 3.63}, "dipole_e_Å": 0.52}]}, "structures": {"about": "Positions in Å of the reacting groups and the atoms that hold them, with the vacuum along +z. The slab is periodic in its plane, so two bonded atoms may be printed a cell apart. The minima and saddles are r²SCAN+rVV10's.", "the path's start": "Ga2 4.75 2.67 13.65; N6 4.80 4.47 13.87; N22 3.17 1.91 12.92; N23 6.32 1.84 12.97; Ga26 3.19 5.07 13.08; Al27 6.31 5.08 13.03; Ga113 4.80 3.91 17.37; C114 4.01 2.13 17.07; H115 3.79 1.75 18.08; H116 3.06 2.13 16.53; H117 4.68 1.39 16.62; C118 3.62 5.44 17.68; H119 3.29 5.41 18.73; H120 4.12 6.40 17.54; H121 2.72 5.40 17.06; C122 6.70 3.99 17.87; H123 7.33 4.15 17.00; H124 6.89 4.80 18.57; H125 7.01 3.05 18.34", "the path's end": "Ga2 4.73 2.51 14.01; N6 4.80 4.49 13.88; N22 3.19 1.94 12.91; N23 6.29 1.86 12.98; Ga26 3.17 5.06 13.00; Al27 6.33 5.07 12.96; Ga113 4.89 5.10 15.68; C114 4.48 1.95 15.88; H115 5.42 1.81 16.41; H116 3.88 2.68 16.45; H117 3.95 1.00 15.89; C118 3.51 6.39 16.25; H119 3.39 6.32 17.33; H120 3.75 7.44 16.04; H121 2.56 6.14 15.77; C122 6.33 4.61 16.89; H123 6.93 5.50 17.11; H124 5.91 4.26 17.84; H125 6.99 3.86 16.47"}, "run_times": ["relaxations with the learned potential PET-MAD and D3(BJ) (112 atoms): 46 s on 8 vCPUs (AMD EPYC).", "search for the step's paths with the learned potential PET-MAD and D3(BJ) (125 atoms): 2,218 s on 16 vCPUs (Intel Xeon).", "r²SCAN+rVV10 relaxation in our DFT code, with the learned potential PET-MAD choosing the steps, 3 runs (112 to 125 atoms): 55 to 201 s each on 16 vCPUs (AMD EPYC, Intel Xeon).", "r²SCAN+rVV10 single point in our DFT code, with a search for lower electronic states, 5 runs (112 to 125 atoms): 99 to 142 s each on 16 vCPUs (AMD EPYC, Intel Xeon).", "r²SCAN+rVV10 relaxation of a molecule in our DFT code, with the learned potential PET-MAD choosing the steps (13 atoms): 19 s on 8 vCPUs (AMD EPYC).", "r²SCAN+rVV10 single point of a molecule in our DFT code, with a search for lower electronic states (13 atoms): 30 s on 8 vCPUs (AMD EPYC).", "r²SCAN+rVV10 search for saddles and their ends in our DFT code, with the learned potential PET-MAD choosing the steps (125 atoms): 785 s on 16 vCPUs (Intel Xeon).", "rev-vdW-DF2 single point of a molecule in our DFT code, with a search for lower electronic states (13 atoms): 15 s on 8 vCPUs (AMD EPYC).", "RPBE single point of a molecule in our DFT code, with a search for lower electronic states (13 atoms): 14 s on 8 vCPUs (AMD EPYC).", "HSE06-D3(BJ) single point of a molecule in our DFT code, with a search for lower electronic states (13 atoms): 25 s on 8 vCPUs (AMD EPYC).", "ωB97M-V single point of a molecule in our DFT code, with a search for lower electronic states (13 atoms): 55 s on 8 vCPUs (AMD EPYC).", "rev-vdW-DF2 single point in our DFT code, with a search for lower electronic states (112 atoms): 213 s on 16 vCPUs (Intel Xeon).", "RPBE single point in our DFT code, with a search for lower electronic states (112 atoms): 84 s on 16 vCPUs (Intel Xeon 6975P-C).", "HSE06-D3(BJ) single point in our DFT code, with a search for lower electronic states (112 atoms): 537 s on 16 vCPUs (AMD EPYC 9R45).", "ωB97M-V single point in our DFT code, with a search for lower electronic states (112 atoms): 4,207 s on 16 vCPUs (Intel Xeon).", "rev-vdW-DF2 single points on 2 structures in our DFT code, with a search for lower electronic states (125 atoms): 180 s on 16 vCPUs (AMD EPYC).", "RPBE single points on 2 structures in our DFT code, with a search for lower electronic states (125 atoms): 443 s on 16 vCPUs (Intel Xeon).", "HSE06-D3(BJ) single points on 2 structures in our DFT code, with a search for lower electronic states (125 atoms): 1,654 s on 16 vCPUs (AMD EPYC).", "ωB97M-V single points on 2 structures in our DFT code, with a search for lower electronic states (125 atoms): 5,630 s on 16 vCPUs (AMD EPYC).", "r²SCAN+rVV10 force constants by finite differences in our DFT code, 3 runs (112 to 125 atoms): 884 to 6,553 s each on 16 vCPUs (Intel Xeon, Intel Xeon 6975P-C).", "r²SCAN+rVV10 force constants by finite differences in our DFT code (13 atoms): 217 s on 8 vCPUs (AMD EPYC)."]}